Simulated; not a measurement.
{"formula": "PdGa5", "space_group": "I4/mcm", "property": "Seebeck coefficient against doping and temperature", "of": {"carriers": "electrons"}, "method": {"name": "Boltzmann equation at a constant relaxation time, on r²SCAN's bands with spin–orbit coupling", "program": "The DFT code and BoltzTraP2 26.3.1", "known_error": "In our tests on six undoped semimetals at 300 K, it had the wrong sign in four, and missed the measured coefficients by 9 to 177 μV/K. In later tests with the DFT code on ScAs and WSi₂, whose bands overlap by over 1 eV, it had the right signs, and missed their small coefficients by up to 7 μV/K. Our only test on a doped crystal whose bands overlap by over 0.1 eV in r²SCAN was Cu₃SbSe₄, which is really a semiconductor, and there it missed measured coefficients by up to 340 μV/K."}, "notes": ["Each mass is that of one parabolic band with as many electrons and the same conductivity or Seebeck coefficient. Those are of the electrons alone, and count the undoped crystal's own among them.", "The values without an axis are for grains of all orientations side by side.", "While one sign of carrier conducts, the coefficient depends on how the relaxation time changes with energy, and not on its length. The second set of values has scattering in proportion to the density of states, which in doped crystals missed measurements by more, nearly always falling short, and sometimes had the wrong sign. Among undoped semimetals it had the measured sign in CoSi, NbP, NbAs, TaAs and ScAs, but on r²SCAN's bands not in Fe₂VAl.", "Doping only moves the Fermi level in the static crystal's bands, which is crude at 10²¹ per cm³. Phonon drag and polarons are left out, and whether the crystal can be so doped or so heated isn't calculated."], "caution": "Some of these results are doubtful; see the notes after them.", "values": {"seebeck_coefficient_microvolt_per_K": null}, "structure": {"cell": {"a": 6.434, "c": 9.916}, "sites": [["Pd", "4a", 0, 0, 0.25], ["Ga", "4c", 0, 0, 0], ["Ga", "16l", 0.1453, 0.6453, 0.1395]], "relaxed_in": "r²SCAN", "starting_structure": "a measured one from the Crystallography Open Database"}, "ground_state": {"method": "r²SCAN", "program": "dft", "energy_above_hull_meV_per_atom": 12, "magnetic_order": "none"}, "notes_on_the_results": {"notes": ["The interpolation misses further points by about 27 meV, which is more than our check allows. So the figures are only a guide, and aren't counted as this crystal's values.", "The undoped crystal's own electrons and holes change the coefficient by 10 μV/K or more up to 10²¹ per cm³ at 300 K, up to 10²¹ at 600 K and up to 10²¹ at 900 K, and the second set's often at heavier doping and lower temperature too. Those values hang on the overlap, and on giving electrons and holes the same relaxation time.", "The bands have an overlap of 1.04 eV, against an overlap of 0.75 eV without spin–orbit coupling. A narrow gap or an overlap can change much with the method, and these results with it.", "Within 0.3 eV of their bottom, the conduction bands have minima at a point near k = (0.33, 0, 0.39) (8 valleys), at a point near k = (0.15, 0, 0.43) (8 valleys, 0.05 eV higher), at a point near k = (0.4, 0.4, 0) (4 valleys, 0.06 eV higher), at a point near k = (0.01, 0, 0.49) (2 valleys, 0.09 eV higher) and further off at other points. Here k is in the reciprocal axes of the conventional cell. Valleys with a barrier of under 15 meV between them count as one.", "BoltzTraP2 interpolated the bands from 675 k-points that symmetry leaves distinct, and misses further points in and around the overlap by about 27 meV.", "If the real crystal has a gap, even HSE06 may leave it too narrow or closed, since the structure was relaxed without one, which can move the bonds that set it.", "The undoped values hang on the overlap, and the coefficient above all on the assumption that electrons and holes have the same relaxation time.", "The highest power factor is sought among the dopings of 10¹⁷ to 10²¹ per cm³ that give the coefficient the carriers' own sign, and leave the Fermi level within 0.5 eV of the overlap. At 600 and 900 K it is still rising at one of those limits. At 300, 600 and 900 K its coefficient is under 100 μV/K in size, so the carriers' own conduction of heat would leave a poor thermoelectric."]}, "run_times": {"this_property": ["r²SCAN+SOC single point with band energies, 6 runs (12 atoms, 245 k-points): from 20 s (bands at 27 k-points) to 63 s (bands at 131 k-points) on 16 vCPUs (AMD EPYC), summing to 4.8 min.", "BoltzTraP2, band interpolation and Boltzmann transport (12 atoms, 12 bands, 675 irreducible k-points): 16 s on 4 vCPUs (Intel Xeon).", "BoltzTraP2, band interpolation and search for valleys (12 atoms, 12 bands, 675 irreducible k-points): 13 s on 4 vCPUs (Intel Xeon).", "Together these used 79 vCPU-minutes."]}}